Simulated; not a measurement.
{"formula": "LaNiRh2", "space_group": "R-3m", "property": "relaxed structure and formation energy", "method": {"name": "r²SCAN", "program": "dft", "known_error": "On alloys and other crystals with few anions or none in our tests, it missed measured formation enthalpies by 0.05 eV per atom and volumes by 1.5% on average. Its competing phases and elements may have used any of our builds. Put on one zero, their energies agreed within 0.13 meV per atom in nine of ten, but about one magnetic run in fifty ended in another state."}, "notes": ["A learned potential took the relaxation's first steps, and DFT finished it. No distortion of lower symmetry was looked for, except any that an order of spins or orbitals brings, so the crystal may be unstable against one.", "The hull is built from a list of measured and predicted phases of these elements, in the same method. Most of those were relaxed by a learned potential and then loosely by DFT, which in a few left the potential's cell as it was.", "In our tests the cohesive energies of 22 transition metals missed by 0.4 eV per atom on average, and a compound carries its elements' errors in proportion.", "The states at the Fermi level are averaged over about 0.1 eV.", "A label such as La1 counts that element's sites, in the structure's order.", "The formation energy is relative to double hcp La, ferromagnetic fcc Ni and fcc Rh.", "Our list of phases has no other structure of this formula, so none was compared."], "structure": {"cell": {"a": 5.333, "c": 24.935}, "sites": [["La", "3a", 0, 0, 0], ["La", "6c", 0, 0, 0.1393], ["Ni", "3b", 0, 0, 0.5], ["Ni", "6c", 0, 0, 0.3329], ["Rh", "18h", 0.1663, 0.8337, 0.4134]], "relaxed_in": "r²SCAN", "before_relaxation": {"source": "a calculated one from the Open Quantum Materials Database", "space_group": "R-3m", "cell": {"a": 5.365, "c": 25.177}, "sites": [["La", "3a", 0, 0, 0], ["La", "6c", 0, 0, 0.139], ["Ni", "3b", 0, 0, 0.5], ["Ni", "6c", 0, 0, 0.3328], ["Rh", "18h", 0.1664, 0.8336, 0.4138]]}}, "values": {"formation_energy_eV_per_atom": -0.513, "energy_above_hull_meV_per_atom": 35, "cohesive_energy_eV_per_atom": 5.38, "band_gap_eV": 0.0, "states_at_fermi_level_per_eV_per_atom": 0.64, "unenhanced_sommerfeld_coefficient_mJ_per_K2_per_mol_of_atoms": 1.5, "density_g_per_cm3": 9.82, "volume_Å3_per_atom": 17.06, "magnetic_order": "none", "dimensions_of_bonding": 3, "is_polar": false, "nearest_neighbours_Å": {"Ni–Rh": 2.51, "La–Rh": 3.05, "La–Ni": 3.08}, "neighbours": {"La1": "6 Ni at 3.08 Å, 12 Rh at 3.33 Å and 2 La at 3.47 Å", "La2": "9 Rh (6 at 3.05 and 3 at 3.23 Å), 3 Ni at 3.15 Å and 4 La (3 at 3.37 and 1 at 3.47 Å)", "Ni1": "6 Rh at 2.65 Å and 6 La at 3.15 Å [icosahedron]", "Ni2": "6 Rh (3 at 2.51 and 3 at 2.53 Å), 3 La at 3.08 Å and 3 Ni at 3.08 Å", "Rh": "3 Ni (1 at 2.51, 1 at 2.53 and 1 at 2.65 Å), 4 Rh (2 at 2.66 and 2 at 2.67 Å) and 5 La (2 at 3.05, 1 at 3.23 and 2 at 3.33 Å) [icosahedron]"}, "lowest_mixture_of_other_formulas": [{"formula": "LaRh2", "space_group": "Fd-3m", "share_of_atoms": 0.75, "formation_energy_eV_per_atom": -0.731, "structure_is_from": "the Materials Project"}, {"formula": "Ni", "share_of_atoms": 0.25}], "energy_above_that_mixture_meV_per_atom": 35}, "notes_on_the_results": {"notes": ["The relaxed crystal is itself among the listed phases, one from OQMD.", "No lower state came from starting with parallel or opposed spins."]}, "run_times": {"relaxation_and_ground_state": ["The learned potential PET-OMat, first guess at the structure, which DFT may not use (12 atoms): 10 s on 4 vCPUs (AMD EPYC).", "r²SCAN single point, 9 runs (12 atoms): from 13 s (196 k-points, light settings) to 57 s (196 k-points, spin-polarised, light settings) on 4 vCPUs (Intel Xeon), summing to 4.5 min.", "r²SCAN single point, 3 runs (24 atoms, spin-polarised, light settings): from 21 s (98 k-points) to 82 s (100 k-points) on 16 vCPUs, summing to 2.5 min.", "r²SCAN relaxation (12 atoms, 196 k-points, 4 steps): 7 s on 16 vCPUs (AMD EPYC).", "r²SCAN single point with band energies (12 atoms, 256 k-points, bands at 150 k-points): 13 s on 16 vCPUs (AMD EPYC).", "Together these used 64 vCPU-minutes."]}}